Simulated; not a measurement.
{"formula": "Hf5CoSn3", "space_group": "P6_3/mcm", "property": "magnetic ground state among collinear orders", "method": {"name": "r²SCAN", "program": "dft", "known_error": "On metals of V to Ni other than oxides and halides in our tests, it told rightly whether a magnet has a net moment or is an antiferromagnet in 82 of 96, made strong magnets' net moments 14% too large on average, and gave moments to 13 of 22 that have no magnetic order. Its competing phases and elements may have used any of our builds. Put on one zero, their energies agreed within 0.13 meV per atom in nine of ten, but about one magnetic run in fifty ended in another state."}, "notes": ["The moments are spins alone, and a site's is that within a sphere whose radius is about 0.4 of its atom's shortest bond.", "A label such as Hf2 counts that element's sites, in the structure's order.", "The values with spin–orbit coupling rest on a further run, with no atom moved and the spins started along c. All the others leave it out.", "Moments that are too large can reverse the polarisation's sign, as they do in iron.", "r²SCAN puts the magnetic metals Cr, Fe and Co too low in energy beside many of their compounds, so one that has been made can seem unstable, most of all where that element is among its competing phases.", "In our tests r²SCAN made most magnetic metals' net moments too large, a few by over half. A weak moment can be several times too large, and even a large one may not be real."], "caution": "Some of these results are doubtful; see the notes after them.", "structure": {"cell": {"a": 8.564, "c": 5.766}, "sites": [["Hf", "4d", "1/3", "2/3", 0], ["Hf", "6g", 0.2498, 0, 0.25], ["Co", "2b", 0, 0, 0], ["Sn", "6g", 0.6045, 0, 0.25]], "relaxed_in": "r²SCAN", "starting_structure": "a calculated one from the Materials Project"}, "values": {"magnetic_order": "ferromagnetic", "kind_of_order_is_decided_in_this_method": true, "net_moment_μB_per_formula_unit": 0.72, "magnetisation_T": 0.046, "site_moments_μB": {"Hf2": -0.11, "Co": 1.35}, "spin_polarisation_at_fermi_level_percent": -11, "with_spin_orbit": {"sizes_of_spin_moments_μB": {"Co": 1.31}, "net_spin_moment_μB_per_formula_unit": 0.58}, "without_it_on_the_same_k_points": {"sizes_of_spin_moments_μB": {"Co": 1.31}, "net_spin_moment_μB_per_formula_unit": 0.53}, "list_of_orders": [{"order": "parallel spins", "energy_meV_per_magnetic_atom": 0}, {"order": "spins opposed in none of the Co–Co pairs at 2.88 Å and 2/3 at 8.57 Å", "energy_meV_per_magnetic_atom": 15.4}, {"order": "spins opposed in half of the Co–Co pairs at 2.88 Å and 2/3 at 8.57 Å", "energy_meV_per_magnetic_atom": 33}, {"order": "spins opposed in all of the Co–Co pairs at 2.88 Å and none at 8.57 Å", "energy_meV_per_magnetic_atom": 37}]}, "ground_state": {"method": "r²SCAN", "program": "dft", "energy_above_hull_meV_per_atom": 18}, "notes_on_the_results": {"notes": ["By their coarse meshes of k-points, the list's energies can be several meV off.", "The polarisation is averaged over about 0.1 eV, and is negative since it favours the minority spin.", "This is the lowest state found from seven collinear starts. The list's distances and energies, per Co, are from rougher runs with fewer k-points, on the structure relaxed from parallel spins. With the two compared states relaxed and with the full k-points, the best other state lies 16.4 meV per Co higher. The list leaves out further states, from +52 up."]}}